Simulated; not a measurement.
{"formula": "Na4Sc3VTe8", "space_group": "R-3m", "property": "electric field gradients and quadrupole couplings", "method": {"name": "r²SCAN+rVV10", "program": "dft", "known_error": "In our tests on 74 crystals, none a known magnet or with a U, 83 quadrupole couplings lay typically 10% from the measured ones, but small ones can be far off, and in four salts with nearly degenerate d orbitals Fe's Mössbauer splittings were mostly 1.6 to 3 times too large."}, "notes": ["The gradients are for atoms at rest. Vzz is the tensor's principal value of largest size. A coupling is the size of eQVzz/h, for the isotope's tabulated quadrupole moment Q (Stone, IAEA, INDC(NDS)-0833, 2021). A site's number counts its element's sites in the structure's order.", "Spin–orbit coupling is left out, which can move the gradients at and beside Te. In our tests it moved some heavy elements' by next to nothing, and Bi's in Bi₂Se₃ by over half.", "The gradients are those of the magnetic state, whose order, uneven filling of the orbitals or slight distortion can give a site a gradient or an asymmetry that the structure's symmetry forbids. Where it makes a site's atoms differ, the largest is given. An NQR line leaves out the hyperfine field of that order, which would split it.", "The remaining notes are on the crystal's structure and ground state.", "r²SCAN+rVV10 can give a metal moments that are too large, or that the real one lacks, and can choose the wrong order."], "caution": "Some of these results are doubtful; see the notes after them.", "structure": {"cell": {"a": 8.323, "c": 22.288}, "sites": [["Na", "3a", 0, 0, 0], ["Na", "9e", 0.5, 0, 0], ["Sc", "9d", 0.5, 0, 0.5], ["V", "3b", 0, 0, 0.5], ["Te", "6c", 0, 0, 0.2415], ["Te", "18h", 0.1622, 0.8378, 0.5728]], "relaxed_in": "r²SCAN+rVV10", "starting_structure": "a calculated one from the Alexandria database"}, "values": {"sites": {"Na1": {"Vzz_1e21_V_per_m2": -0.12, "asymmetry": 0.09, "Vzz_axis": "at 45° to its shortest bond (to Te)", "isotope": "23Na", "quadrupole_coupling_size_MHz": 0.294, "highest_NQR_line_MHz": 0.147}, "Na2": {"Vzz_1e21_V_per_m2": -0.15, "asymmetry": 0.13, "isotope": "23Na", "quadrupole_coupling_size_MHz": 0.385, "highest_NQR_line_MHz": 0.193}, "Sc": {"Vzz_1e21_V_per_m2": -0.52, "asymmetry": 0.37, "isotope": "45Sc", "quadrupole_coupling_size_MHz": 2.77, "highest_NQR_line_MHz": 0.584}, "V": {"Vzz_1e21_V_per_m2": -3.44, "asymmetry": 0.04, "isotope": "51V", "quadrupole_coupling_size_MHz": 4.32, "highest_NQR_line_MHz": 0.926}, "Te1": {"Vzz_1e21_V_per_m2": -3.93, "asymmetry": 0.05}, "Te2": {"Vzz_1e21_V_per_m2": -5.8, "asymmetry": 0.95}}}, "ground_state": {"method": "r²SCAN+rVV10", "program": "dft", "energy_above_hull_meV_per_atom": 16, "magnetic_order": "ferromagnetic", "kind_of_order_is_decided_in_this_method": false}, "notes_on_the_results": {"notes": ["At Sc, V, Te1 and Te2, a coarser mesh of k-points may change the gradient by up to a quarter, or by 0.04 × 10²¹ V/m² where it is small.", "Where the asymmetry is near 1, Vzz's sign and axis say little.", "The remaining notes are on the crystal's structure and ground state.", "The magnetic order is undecided, since the lowest states are too close to rank with confidence.", "The ground state's Fermi level lies about 0.3 eV below a gap of about 0.7 eV, with 1 hole between them for every 16 atoms.", "Spin–orbit coupling takes the ground state's density of states at the Fermi level from 0.12 to 0.15 per eV per atom."]}, "run_times": {"this_property": ["r²SCAN+rVV10 single point with electric field gradients, 2 runs (32 atoms, spin-polarised): 4.6 min (64 k-points) and 5.0 min (120 k-points) on 16 vCPUs (Intel Xeon)."]}}